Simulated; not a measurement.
{"formula": "Ho2OsGe2", "space_group": "C2/m", "property": "plasma frequency and Fermi velocity", "method": {"name": "r²SCAN", "program": "Our DFT code and BoltzTraP2 26.3.1", "known_error": "In our tests on 28 metals, its plasma frequencies missed the measured ones by 13% in the median and were mostly too high, most of all in the magnets Fe and FeSn, at 1.7 and 2.6 times the measured."}, "notes": ["BoltzTraP2 interpolated the bands from 295 irreducible k-points. The sums over the Fermi surface are at 300 K, without spin–orbit coupling. The plasma frequency is Drude's, unscreened. All electrons are taken to have one mean free path λ, which isn't calculated. Correlations that make electrons heavier are left out.", "The remaining notes are on the crystal's structure and ground state.", "Ho is calculated as trivalent, with its 4f electrons held in the core, so their moment and levels are left out. Its PAW file is pslibrary's, regenerated with an added f projector that was set by agreement with VASP.", "The ground state's values with spin–orbit coupling are our DFT code's without it, plus the changes that VASP finds in r²SCAN, since our DFT code can't add it with our PAW files that hold 4f electrons in the core."], "values": {"plasma_frequency_eV": 1.83, "rms_fermi_velocity_1e5_m_per_s": 2.31, "resistivity_times_mean_free_path_1e-16_ohm_m2": 39.8, "lowest_plasma_frequency_eV": 1.67, "highest_plasma_frequency_eV": 1.97, "resistivity_times_mean_free_path_along_best_axis_1e-16_ohm_m2": 36.2, "resistivity_times_mean_free_path_along_worst_axis_1e-16_ohm_m2": 44.7}, "structure": {"cell": {"a": 10.698, "b": 4.272, "c": 10.04, "beta": 118.11}, "sites": [["Ho", "4i", 0.0032, 0, 0.1744], ["Ho", "4i", 0.1832, 0, 0.6155], ["Os", "4i", 0.2694, 0, 0.1312], ["Ge", "4i", 0.3575, 0, 0.9388], ["Ge", "4i", 0.4874, 0, 0.6244]], "relaxed_in": "r²SCAN", "starting_structure": "a calculated one from the Materials Project"}, "ground_state": {"method": "r²SCAN", "program": "our DFT code", "energy_above_hull_meV_per_atom": 0, "magnetic_order_without_4f_moments": "none"}, "notes_on_the_results": {"notes": ["The plasma frequency is 1.97 eV along b, 1.85 at 4° from the normal to the bc plane and 1.67 at 4° from c, with a root mean square of 1.83. On their own k-mesh, these sums have 0.49 states per eV and atom at the Fermi level.", "The resistivity times λ is 36.2 × 10⁻¹⁶ Ω m² along b, 39.5 at 13° from a and 44.7 at 13° from the normal to the ab plane, with a harmonic mean of 39.8."]}, "run_times": {"this_property": ["Our DFT code, r²SCAN single point with band energies, 3 runs (10 atoms, 240 k-points): from 12 s (bands at 124 k-points) to 20 s (bands at 295 k-points) on 16 vCPUs (AMD EPYC), summing to 50 s.", "BoltzTraP2, band interpolation and Boltzmann transport, 2 runs (10 atoms, 6 bands): 2 s (124 irreducible k-points) and 2 s (295 irreducible k-points) on 4 vCPUs (AMD EPYC).", "Together these used 14 vCPU-minutes."]}}